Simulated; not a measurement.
{"property": "core-level binding energies and their shifts (XPS)", "surface": "bare Cu(111)", "species": "AsMe3 (trimethylarsine), adsorbed whole. Its As is bonded to 1 Cu of the surface.", "structure_from": "r²SCAN+rVV10 in our DFT code relaxed it, after a search with a learned potential. It's the lowest structure found in which the adsorbate stays whole, and its reactions, which may lead lower, weren't searched for. In that functional it lies at -1.46 eV from the clean slab and the free adsorbate.", "series": ["Core levels after adsorption of compounds of As on bare Cu(111), changing the ligands", "Core levels after adsorption of the compounds MMe3 on bare Cu(111), changing the central atom M", "Core levels after adsorption of AsMe3 on the metals, nitrides and oxides that meet in selective deposition, changing the surface"], "slab": "The slab was cut from the bulk crystal, with 4 atomic layers. The lowest 2 are held at the bulk's places. Here its cell has 64 Cu, As, 3 C and 9 H in all, on 0.88 nm², which makes 1.14 of the added species per nm².", "definition": "A binding energy is the energy that takes one electron out of that atom's core shell, with the other electrons relaxed and the nuclei held, as in the main line of an X-ray photoelectron spectrum (XPS). It counts from the Fermi level. For a shift from a gas, the clean face's work function is added. A shift is this line less the other, so that a positive one is a higher binding energy. Its initial-state part is the change in the depth of the shell's Kohn–Sham level without a hole, and its final-state part is the rest, which is negative where the hole is better screened. Satellites, multiplets and vibrations are left out.", "method": "Plane-wave PAW DFT in VASP 6.6.1, in r²SCAN, RPBE and PBEsol, all on that one structure, with a cutoff of 450 eV, real-space projectors, Gaussian smearing of 0.15 eV, a shifted 4×4 mesh, and the Coulomb kernel cut off across the vacuum. The PAW files are Cu, As_GW, C and H. Each energy is the difference of two self-consistent total energies, with and without the hole (ΔSCF). The hole is spherical and has no spin, and the rest of the core is frozen. The runs have no spin. The electron goes to the Fermi level. Our own classical correction, for a charge and its mirror image with the calculated dipole, takes out the repulsion of the hole's periodic images. Charges are Bader's, from critic2, and count the hole's own. They're only a rough guide to a shift, since a hole makes its atom's basin swell, and the border between two atoms of one element moves easily. So a species' gain of Bader electrons overstates what the hole draws from the slab, most of all where its atom is bonded to the surface. A bond here is a distance within about 0.4 Å of the sum of two covalent radii.", "scale": "The calculation gives only differences, so each functional is made to match one measured line of each element, which no shift depends on: As 3d5/2 at 41.7 eV from the Fermi level in arsenic (as given by the X-Ray Data Booklet); C 1s at 290.84 eV in CH4 gas (as given by Wang and Chong, 2025); Cu 2p3/2 at 932.7 eV from the Fermi level in copper (as given by the X-Ray Data Booklet).", "known_errors": "Our lab check was on faces of metals, clean and with atoms or small molecules. r²SCAN missed 19 measured shifts of the substrate's own top atoms by 0.07 eV on average, or 20% of their mean size (RPBE by 0.06 eV and PBEsol by 0.06 eV), and by 0.1 at most, and had the right sign in 15 of the 15 of 0.2 eV or more. It missed 34 binding energies by 0.20 eV on average, or 0.05% (RPBE by 0.26 eV and PBEsol by 0.27 eV), and by 0.7 at most. In a change of those from one species or surface to another it missed by 0.29 eV, or 23% of the changes' mean size. That met our own marks. It had no case like this one, with such a species on this sort of substrate, so these values' errors may be larger. The scale of As is set in a metallic crystal, and carries over to other materials less well. On such scales r²SCAN's binding energies of gases were off from measurements by -0.1 to +0.1 eV for Sn, -1.2 to -0.3 eV for Ti, -1.1 to -0.3 eV for Cr, +0.3 to +0.4 eV for Fe and +0.2 to +0.9 eV for Co (at most 0.3%), and no other element was tested. A distance between such a line and another element's has that error too, and shifts between like compounds should be surer. On the molecules by which we chose the PAW files, r²SCAN's shifts differed on average from those of all-electron PySCF, whose whole core relaxes, by 0.07 eV for As (3%; 3 molecules; 0.03 eV in the final-state part alone), 0.05 eV for C (1%; 10 molecules; 0.03 eV in the final-state part alone) and 0.09 eV for Cu (16%; 3 molecules; 0.10 eV in the final-state part alone). In tests on Al, Cu or Ru, a line moved by 0.02 eV on average and 0.07 at most with the holes twice as far apart, at the same coverage (6 holes, in PBEsol); by 0.01 eV on average and 0.02 at most with a finer k-mesh (6 holes, in PBEsol); by 0.04 eV on average and 0.14 at most with a cutoff of 600 eV and exact projectors (6 holes, in r²SCAN). At the top of a tall species the holes' distance moved one by 0.11 eV. No thicker slab of a metal was tested. No shift of a surface species from a free molecule was checked against measurements, and such a one also has the error of the face's vacuum level. The lines are for this coverage, and include the field of the species in the other cells. In three PBEsol tests outside metals, a quarter of the coverage moved a line by 0.14 to 0.37 eV, or 14 to 27% of the species' change to the vacuum level. A line also depends on its structure: bonds 0.02 Å shorter moved one molecule's Hf 4f by 0.22 eV.", "substrate": {"about": "Its own lines are of a hole in a supercell of 64 atoms of the bulk crystal, at the slab's calculated lattice. The scales' crystals have lattices of their own, so even a pure metal's line can differ a little from the one that sets its scale.", "binding_energy_eV": {"Cu 2p3/2": {"r²SCAN": 932.8, "RPBE": 932.81, "PBEsol": 932.81}}, "clean_face's_work_function_eV": {"r²SCAN": 4.85, "RPBE": 4.61, "PBEsol": 4.92}, "work_function_with_the_species_in_r²SCAN_eV": 3.54}, "lines": [{"line": "As 3d5/2", "atom": "As1", "which_is": "As in AsMe3, bonded to 3 C, and to Cu of the surface", "atoms_like_it_with_itself": 1, "bond_lengths_ang": {"C": [1.95, 1.95, 1.95], "surface Cu": [2.33]}, "height_over_the_clean_face's_outermost_heavy_atom_ang": 2.4, "binding_energy_eV": {"r²SCAN": 42.49, "RPBE": 42.51, "PBEsol": 42.4}, "shifts": [{"from": "free AsMe3's As bonded to 3 C", "eV": {"r²SCAN": -0.37, "RPBE": -0.57, "PBEsol": -0.41}, "initial-state_part_in_r²SCAN_eV": 2.22, "final-state_part_in_r²SCAN_eV": -2.59}], "in_r²SCAN": {"bader_charge_without_and_with_the_hole_e": [0.9, 0.58], "species'_gain_of_bader_electrons_with_the_hole": 0.62, "correction_for_the_hole's_images_already_included_eV": -0.05}}, {"line": "C 1s", "atom": "C2", "which_is": "C in AsMe3, bonded to 3 H and As", "atoms_like_it_with_itself": 3, "bond_lengths_ang": {"H": [1.09, 1.09, 1.09], "As": [1.95]}, "height_over_the_clean_face's_outermost_heavy_atom_ang": 3.3, "doubt": "With a hole in every cell the work function is under 2 eV, so the species probably draws too many electrons. In one such test, putting the holes twice as far apart cut those by 30%, and the line by 0.11 eV.", "binding_energy_eV": {"r²SCAN": 284.74, "RPBE": 284.74, "PBEsol": 284.67}, "shifts": [{"from": "free AsMe3's C bonded to 3 H and As", "eV": {"r²SCAN": -0.49, "RPBE": -0.68, "PBEsol": -0.54}, "initial-state_part_in_r²SCAN_eV": 1.56, "final-state_part_in_r²SCAN_eV": -2.05}], "in_r²SCAN": {"bader_charge_without_and_with_the_hole_e": [-0.37, -1.22], "species'_gain_of_bader_electrons_with_the_hole": 0.49, "correction_for_the_hole's_images_already_included_eV": -0.09}}, {"line": "Cu 2p3/2", "atom": "Cu3", "which_is": "surface Cu bonded to 9 Cu, and to As of the species", "atoms_like_it_with_itself": 1, "bond_lengths_ang": {"Cu": "2.54 to 2.56", "species As": [2.33]}, "height_over_the_clean_face's_outermost_heavy_atom_ang": 0.1, "binding_energy_eV": {"r²SCAN": 933.01, "RPBE": 933.01, "PBEsol": 933.0}, "shifts": [{"from": "the substrate's own line", "eV": {"r²SCAN": 0.2, "RPBE": 0.2, "PBEsol": 0.19}, "initial-state_part_in_r²SCAN_eV": 0.34, "final-state_part_in_r²SCAN_eV": -0.14}], "in_r²SCAN": {"bader_charge_without_and_with_the_hole_e": [-0.01, 0.5], "correction_for_the_hole's_images_already_included_eV": 0.0}}], "agreement_of_the_functionals": {"shifts_whose_sign_they_agree_on": 3, "shifts_whose_sign_they_disagree_on": 0, "their_mean_span": "0.13 eV, or 37% of the shifts' mean size"}, "clean_face's_top_atoms'_binding_energies_in_r²SCAN_eV": ["Cu bonded to 9 Cu, 0.0 Å deep: 932.48", "Cu bonded to 12 Cu, 2.0 Å deep: 932.77"], "structure": {"about": "In Å, with z along the outward normal. The atoms with lines are numbered, and the rest of the species and the slab's nearest atoms follow.", "cell_ang": [[10.07, 0.0, 0.0], [-5.035, 8.721, 0.0], [0.0, 0.0, 21.0]], "atoms": ["As1 0.00 0.00 0.00", "C2 -1.52 0.83 0.89", "Cu3 -0.01 0.00 -2.33", "C 1.48 0.90 0.89", "H 1.36 0.83 1.97", "H 1.50 1.94 0.57", "H 2.42 0.43 0.58", "H -1.58 1.88 0.58", "H -2.43 0.32 0.58", "H -1.40 0.76 1.98", "C 0.04 -1.74 0.89", "H -0.83 -2.31 0.57", "H 0.04 -1.60 1.97", "H 0.94 -2.27 0.57", "Cu 2.53 0.00 -2.44", "Cu 1.26 2.21 -2.44", "Cu -2.55 0.00 -2.44", "Cu -1.28 -2.19 -2.44", "Cu -1.27 2.21 -2.44", "Cu 1.27 -2.19 -2.44", "Cu -1.24 0.72 -4.44", "Cu 1.25 0.72 -4.44", "Cu 0.00 -1.44 -4.44"]}, "run_times": ["the ground state of a slab in VASP, in PBEsol and then RPBE and then r²SCAN (77 atoms): 2,844 s on 16 vCPUs (AMD EPYC).", "a core hole of a slab in VASP, in PBEsol and then RPBE and then r²SCAN, 3 runs (77 atoms): 1,262 to 1,623 s each on 16 vCPUs (AMD EPYC, Intel Xeon)."]}